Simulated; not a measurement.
{"formula": "Mg5ZnO6", "space_group": "C2/m", "property": "point defect", "of": {"defect": "Al on Mg's site", "site": ["Mg", "2a", 0, 0, 0]}, "method": {"name": "DD-RSH-CAM supercell at one k-point, with the atoms held where r²SCAN left them after a search in PBEsol, and corrected for its size", "program": "VASP 6.6.1, with our DFT code for the band gap and the permittivities, and pydefect 0.10.1 for the correction", "known_error": "Seventeen donors' levels were 0.19 eV from measured ones on average, but the six deeper than 0.1 eV were 0.4 off and the worst 1.7."}, "notes": ["Charges from +1 to −1 were calculated, in a supercell of 96 atoms whose images lie 10.3 Å apart. There, at one mean-value k-point, away from Γ, VASP relaxed twelve defect structures with PBEsol, and then, with r²SCAN, the best at each charge that the defect held. A relaxation stops, often at its first step in the second functional, once it is predicted to gain under 4 meV more in the first or 8 meV in the second, and that gain is counted. One that runs out of steps may have up to 50 meV left. The size correction (after Kumagai and Oba) uses a static permittivity of 11.3 to 11.4 by axis. Of three sites it is on the one that is lowest at a charge of +1, by 0.03 and 0.08 eV in PBEsol. Its other charges were started only there, and on another site its levels may differ.", "Only the nearest neighbours are listed, so longer bonds may be left out.", "The remaining notes are on the crystal's structure and ground state.", "The gap in r²SCAN is typically 20 to 30% too narrow, by our tests."], "caution": "Some of these results are doubtful; see the notes after them.", "values": {"host_band_gap_eV": 7.44, "stable_charges": [1, 0], "transition_levels": [{"charges": "+1/0", "above_valence_band_eV": 7.4, "below_conduction_band_eV": 0.04, "kind": "shallow donor"}]}, "structure": {"cell": {"a": 5.164, "b": 8.94, "c": 5.163, "beta": 109.51}, "sites": [["Mg", "2a", 0, 0, 0], ["Mg", "4g", 0, 0.3346, 0], ["Mg", "4h", 0, 0.1669, 0.5], ["Zn", "2d", 0, 0.5, 0.5], ["O", "4i", 0.2467, 0, 0.7535], ["O", "8j", 0.2472, 0.1687, 0.2479]], "relaxed_in": "r²SCAN", "starting_structure": "a calculated one from the Alexandria database"}, "ground_state": {"method": "r²SCAN", "program": "our DFT code", "energy_above_hull_meV_per_atom": 15, "magnetic_order": "none"}, "notes_on_the_results": {"notes": ["VASP then ran DD-RSH-CAM on two of the defect's structures and on the perfect cell, with the atoms held. Those are the states that were stable in r²SCAN or might become so, and the hybrid hasn't tested any other charge. The valence-band top is the perfect cell's highest level, moved by r²SCAN's step from its k-point to the true top, and the gap of 7.4 eV is DD-RSH-CAM's by our DFT code. DD-RSH-CAM's share of exact exchange falls from 100% at short range to 31% at long range, which is the inverse of the crystal's electronic permittivity, and is half way between at 0.3 Å.", "As the Fermi level rises through the gap, the defect's charge goes from +1 to 0. (+1/0) is shallow: no deeper state of its electron was found, and a hydrogen-like model with a calculated band mass of 0.35 free-electron masses binds it by roughly 0.037 eV. No negative state was found to be stable in the gap.", "Counting from the valence-band top, the study from r²SCAN's energies, in HSE06's gap of 5.5 eV, has (+1/0) shallow, about 0.037 eV from the conduction-band bottom by a hydrogen-like model.", "At a charge of +1, it has 6 O at 1.93 to 1.99 Å, where Mg had 6 O at 2.08 to 2.11 Å.", "In DD-RSH-CAM some of the charge is in a band at a charge of 0, so that state is left out.", "At a charge of −1 the extra electrons spread widely from each of the search's usual starting structures that settled in PBEsol, whose conduction band lies too low. So four distorted starting structures were relaxed again at a k-point where that band lies 1.03 eV higher. None gave a settled structure with those electrons localised in the gap. A DX centre isn't ruled out.", "These further numbers aren't settled. A state at a charge of 0 isn't counted, since some of the charge is in a band. If it is counted, then by DD-RSH-CAM's own states, at +1 and 0, (+1/0) lies 0.21 eV below the conduction-band bottom. The energy of so spread an electron depends on the cell. At its one k-point, the perfect crystal's lowest empty level lies 0.59 eV above the conduction-band bottom, and the electron gains up to 0.57 eV by exchange with itself.", "A shallow level's depth isn't the hybrid's own, since the model takes its mass and permittivity from the study in r²SCAN. In our tests on nine oxides of Zn, Cd or main-group metals, DD-RSH-CAM's gap was always wider than the measured one, by 0.7 eV on average. So this gap may be too wide, and levels may lie nearer one edge or both than is given."]}, "run_times": {"this_property": ["Our DFT code, r²SCAN DFPT permittivity and Born charges with their ground state (12 atoms, 84 k-points, further k-points of its own for the field's response): 10 s on 16 vCPUs (AMD EPYC).", "Our DFT code, RPA@r²SCAN dielectric matrix at one q-point with its ground state (12 atoms, 5 k-points, 1,008 empty bands, 150 eV screening cutoff): 6 s on 16 vCPUs (AMD EPYC).", "Our DFT code, DD-RSH-CAM single point (12 atoms, 60 k-points): 23 s on 16 vCPUs (AMD EPYC).", "Our DFT code, DD-RSH-CAM's screened stand-in single point with band energies (12 atoms, 60 k-points, bands at 2 k-points): 42 s on 16 vCPUs (AMD EPYC).", "Our DFT code, r²SCAN single point (12 atoms, 84 k-points): 6 s on 4 vCPUs (AMD EPYC).", "Our DFT code, HSE06 single point with band energies (12 atoms, 60 k-points, bands at 2 k-points): 35 s on 16 vCPUs (AMD EPYC).", "Our DFT code, r²SCAN single point with band energies (12 atoms, 192 k-points, bands at 4 k-points): 11 s on 4 vCPUs (AMD EPYC).", "Our DFT code, r²SCAN DFPT Γ-point phonons, permittivity and Born charges with their ground state (12 atoms, 84 k-points, further k-points of its own for the field's response): 22 s on 16 vCPUs (AMD EPYC).", "pydefect, finite-size charge corrections, 15 runs: 2 s each on 4 vCPUs, summing to 30 s.", "Its runs, timed or not, include those on the perfect crystal, and the semilocal search for the defect's structures."]}}